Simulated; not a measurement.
{"formula": "RbNdW2O8", "space_group": "C2/c", "property": "large polarons", "method": {"name": "r²SCAN, by Fröhlich's model and Feynman's solution of it, from the band masses, the Born charges and the vibrations at Γ", "program": "our DFT code", "known_error": "In our tests on six simple semiconductors and halides, the electrons' coupling lay within 20% of the value that follows from measurements in five (listed by Devreese, arXiv:cond-mat/0004497) and was half of it in CuCl (whose measured phonon we took from memory), and holes, edges of d or f bands and compounds of Pb, Bi or Po weren't tested; none of those tests used our PAW files with 4f in the core."}, "notes": ["Spin–orbit coupling is left out. Where an edge is made of the levels of W, other than s levels, it can change that carrier's mass severalfold, and the other values change with the mass.", "With 4f held in the core, the band edges are those of the other electrons, and the real crystal may have a 4f level between them.", "Masses are in electron masses, at the polar phonons' energy from each band edge, and α is the Fröhlich coupling. The model leaves out short-range forces, which can trap a carrier whatever its α.", "Here k is in the reciprocal vectors of the cell that is given.", "The remaining notes are on the crystal's structure and ground state.", "Nd is calculated as trivalent, with its 4f electrons held in the core, so their moment and levels are left out. Its PAW file is pslibrary's, regenerated with an added f projector that was set by agreement with VASP.", "The gap in r²SCAN is usually too narrow, but the 4f levels that are left out, above all Pr's and Tb's, can really lie inside a wide gap, and make the real one narrower still.", "The ground state's values with spin–orbit coupling are our DFT code's without it, plus the changes that VASP finds in r²SCAN, since our DFT code can't add it with our PAW files that hold 4f electrons in the core."], "structure": {"cell": {"a": 10.822, "b": 10.681, "c": 7.685, "beta": 130.58}, "sites": [["Rb", "4e", 0, 0.1974, 0.25], ["Nd", "4e", 0, 0.7729, 0.25], ["W", "8f", 0.1921, 0.4992, 0.7325], ["O", "8f", 0.0249, 0.3947, 0.9757], ["O", "8f", 0.132, 0.0751, 0.6926], ["O", "8f", 0.1869, 0.4302, 0.4366], ["O", "8f", 0.2326, 0.1563, 0.137]], "relaxed_in": "r²SCAN", "starting_structure": "a calculated one from the Materials Project"}, "values": {"electron_frohlich_coupling": 5.09, "electron_polaron_binding_meV": 332, "electron_polaron_mass_m_e": null, "hole_frohlich_coupling": null, "hole_polaron_binding_meV": null, "hole_polaron_mass_m_e": null, "mean_longitudinal_polar_phonon_meV": 60}, "ground_state": {"method": "r²SCAN", "program": "our DFT code", "energy_above_hull_meV_per_atom": 0, "magnetic_order_without_4f_moments": "none"}, "notes_on_the_results": {"notes": ["ε∞ is 4.01 and ε₀ is 11.7, and 1/ε∞ − 1/ε₀, as a mean over directions, is 0.164. The longitudinal polar modes that screen most lie between 24 and 113 meV. One mean stands for them only roughly.", "Electrons, at a point near k = (0, 0.54, 0): the conductivity mass is 4.3, and α uses ⟨√m⟩² = 3.9. Summed over the polar modes, α is 5.09, and with a mean phonon of 60 meV the length √(ħ/2mω) is 4.0 Å. The polaron is bound by 332 meV, and its mass is 21. With the band's anisotropy, the coupling adds to the polaron's mass, to first order, as α = 5.74 would in a round band. By direction and band, the masses run from about 2.2 to 11 or more, so one mass stands for them only roughly. The polaron's mass counts as no value, since at so strong a coupling it rises steeply with any error in α, and the carrier may trap itself.", "Holes, at a point near k = (0.15, 0.29, −0.09): the conductivity mass is 5.8, and α uses ⟨√m⟩² = 7.5. Summed over the polar modes, α is 7.10, and with a mean phonon of 60 meV the length √(ħ/2mω) is 2.9 Å. The polaron is bound by 498 meV, and its mass is 150. With the band's anisotropy, the coupling adds to the polaron's mass, to first order, as α = 9.07 would in a round band. By direction and band, the masses run from about 2.5 to 29 or more, so one mass stands for them only roughly. The polaron's binding and mass are unsure, since so strongly coupled a carrier may well trap itself and hop, which a large polaron's model doesn't describe. Many carriers would lie further from the edge than the band was followed, so the conductivity mass and the polaron's mass are rough. None of these numbers for the holes counts as a value, since in r²SCAN another valley at the zone-boundary point k = (0.5, 0.5, 0), or a flat stretch of the band, lies within 0.05 eV of their edge, and the model leaves that out.", "Each band within 0.12 eV of an edge is calculated out to 0.4 Å⁻¹ from it, and interpolated smoothly between the calculated directions. The conductivity mass is from the carriers' mean squared speed in those bands, by Boltzmann's weights. Their kT is set to two fifths of the phonons' energy, so that a parabolic band's current would be carried at that energy.", "For the coupling and the range of masses, a band is taken as a parabola in each direction, which understates α and the polaron's mass where it flattens further out. Where it doesn't reach the phonons' energy, the parabola is fitted where it comes nearest to that, and is rough. In the coupling, a split-off band counts by its Boltzmann factor at 300 K, or is left out if it's over 0.04 eV away and flat in some direction. A polaron's mass is the conductivity mass times the factor that Feynman's whole solution gives for the ellipsoid that best fits its band."]}, "run_times": {"this_property": ["Our DFT code, r²SCAN DFPT Γ-point phonons, permittivity and Born charges with their ground state (24 atoms, 3×3×3 k-mesh, 4×4×4 k-mesh for the field's response in a reduced basis): 14 min on 16 vCPUs (Intel Xeon).", "Our DFT code, r²SCAN single point with band energies, 2 runs (24 atoms, 3×3×3 k-mesh): 28 s (bands at 196 k-points) and 45 s (bands at 393 k-points) on 16 vCPUs (Intel Xeon).", "Our DFT code, r²SCAN single point with band energies, 4 runs (24 atoms, 3×3×3 k-mesh): from 9 s (bands at 1 k-point) to 11 s (bands at 7 k-points) on 4 vCPUs (AMD EPYC), summing to 39 s.", "Together these used 4.0 vCPU-hours."]}}